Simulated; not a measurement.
{"formula": "C4H5DyN2O7S", "space_group": "P2_1/c", "property": "band gap under pressure", "method": {"name": "r²SCAN+rVV10, from cells of slightly less and more volume with the shape and atoms relaxed, at 0 K", "program": "our DFT code", "known_error": "In our tests of r²SCAN on nine mostly stiff crystals without moments, the gap's dE/d ln V was on average 1.0 eV from the measured one and its dE/dP 7 meV per GPa, though a soft crystal's error per GPa can be many times that; none of those tests used our PAW files with 4f in the core."}, "notes": ["Its molecules, chains or layers are only weakly bound to one another, so the modulus, and any slope per GPa, is rough.", "The remaining notes are on the crystal's structure and ground state.", "Dy is calculated as trivalent, with its 4f electrons held in the core, so their moment and levels are left out. Its PAW file is pslibrary's, regenerated with an added f projector that was set by agreement with VASP.", "The gap in r²SCAN+rVV10 is usually too narrow, but the 4f levels that are left out, above all Pr's and Tb's, can really lie inside a wide gap, and make the real one narrower still."], "caution": "Some of these results are doubtful; see the notes after them.", "values": {"gap_slope_with_pressure_meV_per_GPa": null, "gap_slope_with_log_volume_eV": null, "least_direct_gap_slope_with_log_volume_eV": null, "hydrostatic_bulk_modulus_GPa": 41.4}, "structure": {"cell": {"a": 11.055, "b": 6.403, "c": 11.995, "beta": 107.7}, "sites": [["Dy", "4e", 0.1599, 0.1362, 0.1057], ["C", "4e", 0.2742, 0.2239, 0.891], ["C", "4e", 0.3889, 0.2344, 0.9918], ["C", "4e", 0.485, 0.7379, 0.9976], ["C", "4e", 0.4891, 0.2288, 0.1763], ["O", "4e", 0.0424, 0.0215, 0.2245], ["O", "4e", 0.0502, 0.6795, 0.5099], ["O", "4e", 0.133, 0.0103, 0.6004], ["O", "4e", 0.1754, 0.1563, 0.9128], ["O", "4e", 0.1991, 0.6227, 0.9389], ["O", "4e", 0.2623, 0.6967, 0.627], ["O", "4e", 0.2791, 0.2188, 0.2923], ["N", "4e", 0.3746, 0.2135, 0.1012], ["N", "4e", 0.4238, 0.7434, 0.8805], ["H", "4e", 0.0359, 0.0585, 0.8102], ["H", "4e", 0.0823, 0.5267, 0.8045], ["H", "4e", 0.3291, 0.7236, 0.8437], ["H", "4e", 0.4327, 0.7189, 0.0593], ["H", "4e", 0.4875, 0.722, 0.2302], ["S", "4e", 0.1628, 0.6765, 0.0423]], "relaxed_in": "r²SCAN+rVV10", "starting_structure": "a measured one from the Crystallography Open Database"}, "ground_state": {"method": "r²SCAN+rVV10", "program": "our DFT code", "energy_above_hull_meV_per_atom": 92, "band_gap_eV": 3.96, "magnetic_order_without_4f_moments": "none"}, "notes_on_the_results": {"notes": ["With 2% less and more volume (steps of 0.02 in ln V), and the shape and atoms relaxed, the pressure changes by +0.87 and −0.79 GPa, which is a bulk modulus of 41.4 GPa. Each 1% of volume changes a by 0.47%, b by 0.27% and c by 0.35%, and the angles too.", "The r²SCAN+rVV10 gap changes by −38 meV when squeezed and by +49 meV when stretched. Those make no single slope. The squeezed side alone gives a dE/d ln V of 1.89 eV and the stretched side 2.45, and neither counts as a result.", "The least direct gap changes by −37 meV when squeezed and by +48 meV when stretched. Those make no single slope. The squeezed side alone gives a dE/d ln V of 1.86 eV and the stretched side 2.42, and neither counts as a result."]}, "run_times": {"this_property": ["Our DFT code, r²SCAN+rVV10 relaxation in a fixed cell, 9 runs (80 atoms, 50 k-points): from 32 s (5 steps) to 4.7 min (9 steps) on 16 vCPUs, summing to 14 min.", "Our DFT code, r²SCAN+rVV10 single point with band energies, 3 runs (80 atoms, 12 k-points): from 23 s to 46 s (both of those: bands at 26 k-points) on 16 vCPUs (Intel Xeon), summing to 1.9 min.", "Together these used 4.3 vCPU-hours."]}}